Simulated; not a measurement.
{"formula": "K2CuIn3Se6", "space_group": "C2/c", "property": "an insulator's optical gap, which is its quasiparticle gap less the exciton's binding", "method": {"name": "G₀W₀ with the Wannier–Mott model, starting from the crystal as relaxed in r²SCAN+rVV10", "program": "dft", "as_run": ["Optical gap by G₀W₀, with the Wannier–Mott model in place of the Bethe–Salpeter equation, in the DFT code, from r²SCAN's states on its structure from r²SCAN+rVV10. Spin–orbit coupling, phonons and the ions' screening are left out."], "by_quantity": ["optical gap: G₀W₀ and the Wannier–Mott model, for the lowest exciton, which may be dark or indirect; with the binding by the Wannier–Mott model"], "in_general": "The lowest singlet exciton's binding energy is taken off G₀W₀'s gap from r²SCAN. Spin–orbit coupling, phonons and the ions' screening are left out. The result missed 45 measured optical gaps above 3 eV by 0.4 eV on average, against HSE06's 0.8. It averaged 0.3 eV too low above 5 eV. Those tests extrapolated the basis, where this calculation takes the DFT code's correction for it, and their errors needn't hold where compact d or f levels form a band edge. The DFT code calculates the quasiparticle levels and solves the equation. Our own scripts extrapolate both in k-points, apply the DFT code's correction for the incomplete basis, subtract the binding from the gap, and use the Wannier–Mott formula for an exciton that is too wide.", "caveats": ["No parameter was fitted to measurement, but r²SCAN is G₀W₀'s usual start here because it came nearest to measured gaps in tests, which may have included this crystal."]}, "notes": ["Optical gap by G₀W₀, with the Wannier–Mott model in place of the Bethe–Salpeter equation, in the DFT code, from r²SCAN's states on its structure from r²SCAN+rVV10. Spin–orbit coupling, phonons and the ions' screening are left out."], "caution": "Some of these results are doubtful; see the notes after them.", "structure": {"cell": {"a": 11.464, "b": 11.473, "c": 21.231, "beta": 97.87}, "sites": [["K", "8f", 0.0696, 0.1747, 0.0838], ["K", "8f", 0.1538, 0.451, 0.4162], ["Cu", "8f", 0.25, 0.1869, 0.75], ["In", "4e", 0, 0.0613, 0.25], ["In", "4e", 0, 0.5647, 0.25], ["In", "8f", 0.0346, 0.1869, 0.8859], ["In", "8f", 0.2154, 0.437, 0.6138], ["Se", "8f", 0.061, 0.3217, 0.5381], ["Se", "8f", 0.1037, 0.4218, 0.1794], ["Se", "8f", 0.1247, 0.0595, 0.68], ["Se", "8f", 0.1395, 0.2042, 0.3206], ["Se", "8f", 0.1602, 0.3145, 0.82], ["Se", "8f", 0.1686, 0.0521, 0.962]], "relaxed_in": "r²SCAN+rVV10", "starting_structure": "a measured one from the Crystallography Open Database"}, "values": {"optical_gap_by_G₀W₀_and_the_Wannier–Mott_model_in_eV": "2.02 (with the binding by the Wannier–Mott model)", "energy_of_the_lowest_direct_exciton_by_G₀W₀_and_the_Wannier–Mott_model_in_eV": 2.02, "excess_of_the_least_direct_gap_over_the_band_gap_by_G₀W₀_before_the_exciton_in_eV": 0, "binding_energy_of_the_exciton_that_the_optical_gap_counts_in_eV": "0.07 (by the Wannier–Mott model)", "band_gap_by_G₀W₀_before_the_exciton_in_eV": 2.09, "is_found_to_have_a_dark_or_weak_lowest_exciton_with_no_bright_line_within_0.4_eV_(counted_as_no_if_its_brightness_isn't_calculated)": false}, "notes_on_the_results": {"notes": ["Band gap by G₀W₀: 2.09 eV, direct, at Γ. Other k-points, in another valley or along a flat band, lie so near an edge in energy that whether the gap is direct is too close to tell. Taken at face value, the valence band is 0.04 eV lower at the zone-boundary point k = (0.5, 0.5, 0) than at Γ. Here k is in the reciprocal axes of the conventional cell.", "The bands' curvature at r²SCAN's least direct gap suggests an exciton with a radius of 19 Å, too wide for the equation's k-meshes, so the equation wasn't tried. The Wannier–Mott model stands in, with r²SCAN's masses and an electronic permittivity of 5.77 by perturbation theory. It gives a binding energy of 0.07 eV. The exciton's brightness isn't calculated.", "Optical gap: 2.02 eV, with a numerical error of about 0.27 eV. That error's share from the basis isn't measured for this crystal, but is taken as 40% of G₀W₀'s correction for it, and at least 0.25 eV.", "The compact d levels of Cu converge very slowly with the basis in GW, so where they form a band edge, the gap rests on the DFT code's correction for that basis, and may be off by a few tenths of an eV. Spin–orbit coupling narrows r²SCAN's gap by 0.04 eV, which isn't included."], "on_the_method": {"caveats": ["The bands' curvature at r²SCAN's least direct gap suggests an exciton with a radius of 19 Å, too wide for the equation's k-meshes, so the equation wasn't tried. The Wannier–Mott model stands in, with r²SCAN's masses and an electronic permittivity of 5.77 by perturbation theory. It gives a binding energy of 0.07 eV.", "The compact d levels of Cu converge very slowly with the basis in GW, so where they form a band edge, the gap rests on the DFT code's correction for that basis, and may be off by a few tenths of an eV."], "uncertainty_of_the_calculation": {"optical gap": "0.27 eV"}}}, "run_times": {"this_calculation": ["G₀W₀@r²SCAN quasiparticle energies with their ground state, 2 runs (48 atoms, 3,484 bands, 100 eV screening cutoff): 59 s (2 k-points) and 3.5 min (4 k-points) on 60 vCPUs (AMD EPYC).", "G₀W₀@r²SCAN quasiparticle energies without the basis correction, with their ground state (48 atoms, 4 k-points, 3,484 bands, 100 eV screening cutoff): 93 s on 60 vCPUs (Intel Xeon).", "G₀W₀@r²SCAN quasiparticle energies with the basis correction, with their ground state (48 atoms, 4 k-points, 2,030 bands, 101 eV screening cutoff): 4.0 min on 60 vCPUs (Intel Xeon).", "r²SCAN single point, 2 runs (48 atoms): 13 s (9 k-points) and 43 s (32 k-points) on 16 vCPUs (AMD EPYC).", "r²SCAN single point with band energies, 3 runs (48 atoms): from 25 s (9 k-points, bands at 5 k-points) to 1.9 min (32 k-points, bands at 53 k-points) on 16 vCPUs, summing to 3.1 min.", "r²SCAN DFPT permittivity and Born charges with their ground state (48 atoms, 48 k-points, 256-point k-mesh for the field's response in a reduced basis): 2.7 h on 32 vCPUs (Intel Xeon).", "r²SCAN+SOC single point with band energies (48 atoms, 9 k-points, with a search for the band edges over many further k-points): 2.2 min on 16 vCPUs (Intel Xeon).", "Together these used 99 vCPU-hours."]}}